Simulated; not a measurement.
{"material": "amorphous Sb₁₈Ge₁₅Se₆₇", "nominal_atomic_percent": {"Ge": 15.0, "Sb": 18.0, "Se": 67.0}, "how_its_cells_were_made": "A learned potential (a NEP) cooled 6 melts of about 100 atoms (starting temperature 1200 K) at 0.7 K/ps, under 0.3 GPa, and another, PET-MAD, annealed them. VASP, in r²SCAN+rVV10 without spin, then relaxed each glass's atoms and volume at 0 K. The melts were cooled under a load, which was chosen to bring six trial glasses near their measured densities. So fast a quench leaves more disorder than a real glass has, and the composition may really crystallise or unmix.", "cell": "Number 5 of 5. One cell's values scatter about the glass's.", "atoms_in_the_cell": {"Ge": 15, "Sb": 18, "Se": 67}, "structure": {"method": "A learned potential's quench, last relaxed in r²SCAN+rVV10 by our DFT code.", "cubic_cell_side_angstrom": 14.62, "positions_angstrom": {"Ge": [[13.46, 13.94, 8.18], [9.59, 0.16, 7.75], [1.98, 4.31, 9.84], [5.19, 12.42, 0.74], [9.8, 9.94, 11.68], [3.67, 12.9, 8.3], [2.41, 10.08, 8.84], [1.43, 0.95, 10.34], [9.76, 9.9, 4.69], [0.77, 2.63, 2.96], [13.28, 8.66, 4.84], [5.05, 6.53, 13.07], [6.93, 7.74, 10.83], [8.78, 1.7, 1.96], [3.68, 4.0, 4.44]], "Sb": [[2.21, 10.2, 4.53], [10.27, 4.71, 0.36], [0.66, 9.04, 1.66], [4.48, 4.88, 7.74], [13.1, 2.84, 12.41], [8.09, 0.35, 13.18], [13.24, 10.88, 10.5], [8.16, 13.12, 2.82], [9.86, 3.69, 8.8], [12.76, 7.67, 13.62], [13.32, 14.49, 4.6], [3.75, 13.98, 12.55], [7.02, 4.68, 3.83], [7.45, 12.08, 7.86], [10.77, 11.02, 0.04], [2.93, 4.92, 1.17], [7.19, 8.1, 3.33], [3.06, 9.59, 13.39]], "Se": [[1.22, 5.51, 11.78], [9.0, 13.21, 6.08], [3.42, 0.48, 9.12], [4.19, 2.69, 6.33], [7.6, 10.05, 10.81], [13.18, 10.23, 14.14], [0.74, 7.38, 14.33], [6.03, 0.31, 11.64], [5.5, 11.64, 2.87], [5.11, 11.23, 13.3], [3.52, 8.37, 7.52], [13.91, 6.2, 10.61], [1.97, 5.72, 7.97], [13.16, 2.24, 3.6], [0.54, 13.69, 2.95], [11.81, 0.94, 7.53], [4.41, 3.06, 2.4], [13.19, 5.78, 6.41], [4.55, 7.56, 10.94], [10.3, 14.55, 1.8], [3.91, 14.38, 0.47], [1.69, 11.86, 7.44], [0.27, 2.74, 9.33], [4.18, 3.56, 10.04], [14.28, 13.98, 10.43], [7.67, 10.07, 5.59], [2.03, 1.44, 12.54], [7.14, 0.81, 3.43], [4.18, 11.27, 9.95], [11.17, 6.69, 7.23], [3.95, 4.46, 13.4], [11.44, 8.94, 10.29], [4.8, 6.03, 4.77], [2.13, 0.72, 3.46], [4.53, 7.97, 0.25], [7.56, 4.88, 8.71], [2.66, 8.13, 3.02], [11.41, 8.95, 6.48], [7.42, 6.29, 12.64], [5.48, 13.5, 6.88], [9.6, 8.86, 13.81], [12.85, 10.4, 3.24], [12.02, 5.04, 11.57], [7.53, 2.4, 0.04], [1.99, 11.03, 0.63], [7.55, 12.88, 0.22], [7.05, 6.0, 1.62], [1.39, 4.54, 4.25], [7.9, 7.2, 8.75], [8.46, 2.18, 7.23], [0.66, 9.13, 10.13], [10.41, 12.14, 12.28], [9.63, 8.87, 2.59], [9.83, 3.7, 2.78], [11.39, 1.27, 11.18], [0.62, 8.77, 6.13], [8.79, 13.68, 9.64], [8.35, 6.53, 5.05], [9.47, 2.63, 11.18], [11.86, 2.7, 0.06], [11.28, 11.71, 4.58], [0.42, 0.1, 6.57], [12.54, 11.75, 8.12], [12.1, 6.44, 1.19], [4.39, 9.83, 5.93], [0.91, 3.31, 0.7], [12.88, 6.39, 4.16]]}}, "density": {"method": "The volume that VASP's r²SCAN+rVV10 gave after the learned potential's quench.", "known_error": "It was about 4% under the measured density in 32 chalcogenide glasses and films.", "g_per_cm3": 4.56}, "thermal_conductivity": {"method": "Calculated by the harmonic theory of Allen and Feldman, in r²SCAN+rVV10 without spin, by our plane-wave PAW DFT code. That relaxed the cell's atoms again at its volume, to 0.003 eV/Å, and found its force constants by perturbation theory, at 300 eV and Γ. They were interpolated to 4×4×4 wavevectors, with the long-ranged forces of the Born charges. A mode's diffusivity sums its couplings to the others by the heat flux, and we gave that sum's delta function a Gaussian's standard deviation of 0.37 meV, which is four spacings of the lower half of the modes. The modes have Bose–Einstein statistics, and the structure is frozen at every temperature. Anharmonicity, the long free paths of sound waves, any electrons' heat and a film's interfaces are left out.", "known_error": "It usually reads low, and it failed its check on changes. For about 35 chalcogenide glasses and films at room temperature, it gave a median of about 0.75 of the measured value, and 0.6 to 1.15 for eight in ten. Most bulk selenides read about 0.7, as did Ge₂Sb₂Te₅, the best-measured film, while one laboratory's films and two Te-rich glasses mostly read high. It followed the changes among bulk Ge–Ga–Se glasses, but among like tellurides it did worse than assuming none. Other temperatures are unchecked, and many such glasses soften or crystallise below 600 K.", "at_300_k_w_per_m_k": 0.142, "along_x_y_and_z_at_300_k_w_per_m_k": [0.151, 0.145, 0.129], "by_temperature_w_per_m_k": {"100 K": 0.128, "150 K": 0.136, "200 K": 0.139, "250 K": 0.141, "300 K": 0.142, "400 K": 0.143, "500 K": 0.143, "600 K": 0.144}}, "dielectric_response": {"method": "Perturbation theory in r²SCAN+rVV10 by our DFT code, on one shifted k-point, with the ions' part from the harmonic modes at Γ. One soft mode can dominate that part in a cell.", "known_error": "These weren't checked against measurements, and defect levels in a quenched cell's gap can inflate them. In 99 chalcogenide cells the electronic constant was a median 6% above that of a method in VASP, and the static one 9%.", "electronic_dielectric_constant": 7.49, "static_dielectric_constant": 12.9, "mean_born_charges_e": {"Ge": 2.52, "Sb": 2.73, "Se": -1.3}}, "notes_on_the_results": {"remarks": ["One melt gave no relaxation. The relaxation stalled."]}, "run_times": ["r²SCAN+rVV10 relaxation, perturbation theory with a field and Allen–Feldman sums in our DFT code (100 atoms): 1,019 s on 16 vCPUs (AMD EPYC)."]}